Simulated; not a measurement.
{"formula": "K4AmO4", "space_group": "C2/m", "property": "relaxed structure and formation energy", "method": {"name": "r²SCAN", "program": "dft", "known_error": "On compounds of Pa to Cm in our tests, with or without rVV10, it missed over 50 measured formation enthalpies by 0.07 to 0.08 eV per atom and 147 volumes by 2.2% on average."}, "notes": ["DFT took every step of the relaxation. No distortion of lower symmetry was looked for, except any that an order of spins or orbitals brings, so the crystal may be unstable against one.", "The values with spin–orbit coupling rest on a further run, with no atom moved and the spins started along c. All the others leave it out. With Pa to Cm we haven't tested the coupling's effect on the formation energy against measurement, and it can differ much between functionals and between programs.", "The hull is built from a list of measured and predicted phases of these elements, in the same method. Most of those were relaxed by a learned potential and then loosely by DFT, which in a few left the potential's cell as it was.", "In our tests the cohesive energies of Th to Cm missed by up to 1 eV per atom.", "The density takes Am's mass number as 243.", "A label such as K1 counts that element's sites, in the structure's order.", "The formation energy is relative to bcc K, distorted double hcp Am (antiferromagnetic in r²SCAN, unlike the real metal) and O₂ molecules.", "Our list of phases has no other structure of this formula, so none was compared.", "Nearly all the compounds of Am from which the hull is built are copies of like elements' compounds, so a missing competing phase is likelier than usual.", "A partly filled 5f shell has several states in r²SCAN, and a calculation can end in one that is up to 0.1 eV per atom above the lowest, with another gap and another ranking of the magnetic orders. In our tests against measurement, r²SCAN bound trivalent americium too weakly, by about 0.8 eV for each Am atom, and tetravalent by 0.4. So it can make americium divalent where it really isn't.", "The moments on americium are the spins alone, without the orbital moment, which opposes the spin and is usually as large or larger. The real moments on americium, and their order, may be quite different, or they may vanish.", "Americium has no stable isotope, so this crystal is radioactive.", "Its two gaps alone don't show whether spin–orbit coupling has inverted the bands.", "r²SCAN can choose the wrong magnetic order, or give one to a crystal that really has none."], "caution": "Some of these results are doubtful; see the notes after them.", "values": {"formation_energy_eV_per_atom": -1.916, "energy_above_hull_meV_per_atom": 30, "cohesive_energy_eV_per_atom": 3.81, "band_gap_eV": 0.18, "gap_is_direct": true, "least_direct_gap_eV": 0.18, "density_g_per_cm3": 4.37, "volume_Å3_per_atom": 19.58, "magnetic_order": "ferromagnetic", "kind_of_order_is_decided_in_this_method": false, "net_moment_μB_per_formula_unit": 5.0, "formation_energy_with_spin_orbit_eV_per_atom": -1.961, "band_gap_with_spin_orbit_eV": 0.1, "dimensions_of_bonding": 3, "is_polar": false, "nearest_neighbours_Å": {"Am–O": 2.18, "K–O": 2.56}, "neighbours": {"K1": "5 O (1 at 2.61, 2 at 2.66 and 2 at 2.89 Å)", "K2": "4 O (3 at 2.56 and 1 at 2.81 Å) [KO₄, with angles of 77, 92, 104 and 178°]", "Am": "6 O (2 at 2.18 and 4 at 2.35 Å) [AmO₆ octahedron, angles 77 to 103°]", "O1": "1 Am at 2.18 Å and 5 K (2 at 2.56, 2 at 2.66 and 1 at 2.81 Å)", "O2": "2 Am at 2.35 Å and 4 K (1 at 2.56, 1 at 2.61 and 2 at 2.89 Å)"}, "shortest_distances_of_other_pairs_Å": {"K–K": 3.27, "K–Am": 3.59, "Am–Am": 3.68}, "lowest_mixture_of_other_formulas": [{"formula": "K2AmO3", "space_group": "C2/c", "share_of_atoms": 0.667, "formation_energy_eV_per_atom": -2.334, "structure_is_by_analogy": true}, {"formula": "K2O", "space_group": "Fm-3m", "share_of_atoms": 0.333, "formation_energy_eV_per_atom": -1.167, "structure_is_from": "the Materials Project"}], "energy_above_that_mixture_meV_per_atom": 30}, "structure": {"cell": {"a": 12.613, "b": 3.678, "c": 8.837, "beta": 120.7}, "sites": [["K", "4i", 0.2084, 0, 0.8257], ["K", "4i", 0.3767, 0, 0.5955], ["Am", "2a", 0, 0, 0], ["O", "4i", 0.1737, 0, 0.2502], ["O", "4i", 0.4328, 0, 0.0947]], "relaxed_in": "r²SCAN", "before_relaxation": {"source": "a guess, made by putting other elements into another crystal's structure, with its cell estimated from like compounds, by learned potentials and a fit to DFT's volumes", "space_group": "C2/m", "cell": {"a": 12.521, "b": 3.629, "c": 8.987, "beta": 121.39}, "sites": [["K", "4i", 0.206, 0, 0.8258], ["K", "4i", 0.374, 0, 0.6033], ["Am", "2a", 0, 0, 0], ["O", "4i", 0.1779, 0, 0.2504], ["O", "4i", 0.432, 0, 0.0938]]}}, "notes_on_the_results": {"notes": ["Through its 6 O, Am shares edges with 2 Am. That count leaves out K.", "The relaxed crystal is itself among the listed phases, one built by analogy with a form of K₄CeO₄.", "The magnetic order is undecided, since the lowest states are too close to rank with confidence.", "The band gap is direct, at Γ. Both edges of the gap belong to the majority spin. r²SCAN puts the filled 5f levels of americium too high and the empty ones too low, so the real gap may be much wider than r²SCAN's, as it was by 1.5 to 2 eV in our tests of three dioxides."]}, "run_times": {"relaxation_and_ground_state": ["r²SCAN single point, 7 runs (9 atoms, spin-polarised): from 19 s (60 k-points) to 39 s (120 k-points, light settings) on 4 vCPUs (Intel Xeon), summing to 3.9 min.", "r²SCAN single point, 11 runs (spin-polarised): from 7 s (18 atoms, 60 k-points, light settings) to 83 s (36 atoms, 36 k-points, light settings) on 16 vCPUs, summing to 5.3 min.", "r²SCAN relaxation (9 atoms, 108 k-points, spin-polarised, 10 steps): 34 s on 16 vCPUs (AMD EPYC).", "r²SCAN single point with band energies, 2 runs (9 atoms, 288 k-points, spin-polarised): 26 s (bands at 6 k-points) and 38 s (bands at 232 k-points) on 16 vCPUs (Intel Xeon).", "r²SCAN single point with band energies (9 atoms, 81 k-points, bands at 17 k-points, spin-polarised): 38 s on 4 vCPUs (Intel Xeon).", "r²SCAN+SOC single point with band energies, 2 runs (9 atoms, 81 k-points): 40 s (bands at 17 k-points) and 1.7 min (with a search for the band edges over many further k-points) on 16 vCPUs (Intel Xeon).", "Together these used 2.8 vCPU-hours."]}}